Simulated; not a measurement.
{"formula": "CuRh5S8", "space_group": "F-43m", "property": "magnetic ground state among collinear orders", "method": {"name": "r²SCAN", "program": "dft", "known_error": "On metals with no moment on V to Ni or in an f shell in our tests, it told rightly whether a magnet has a net moment or is an antiferromagnet in 4 of 7, gave moments to 7 of 18 that have no magnetic order, and made weak magnets' moments several times too large. Its competing phases and elements may have used any of our builds. Put on one zero, their energies agreed within 0.13 meV per atom in nine of ten, but about one magnetic run in fifty ended in another state."}, "notes": ["The moments are spins alone, and a site's is that within a sphere whose radius is about 0.4 of its atom's shortest bond.", "A label such as Rh1 counts that element's sites, in the structure's order.", "r²SCAN can give a metal moments that are too large, or that the real one lacks, and can choose the wrong order."], "caution": "Some of these results are doubtful; see the notes after them.", "values": {"magnetic_order": "antiferromagnetic", "kind_of_order_is_decided_in_this_method": false, "net_moment_μB_per_formula_unit": 0.0, "site_moments_μB": {"Rh1": [0.71, -0.71], "S1": [0.05, -0.05]}, "list_of_orders": [{"order": "the ground state's order (spins opposed in 2/3 of the Rh1–Rh1 pairs at 6.95 Å)", "energy_meV_per_magnetic_atom": -10.0}, {"order": "parallel spins", "energy_meV_per_magnetic_atom": 0}, {"order": "spins opposed in half of the Rh1–Rh1 pairs at 6.95 Å", "energy_meV_per_magnetic_atom": 16.1}, {"order": "no moments", "energy_meV_per_magnetic_atom": 52}]}, "structure": {"cell": {"a": 9.829}, "sites": [["Cu", "4a", 0, 0, 0], ["Rh", "4c", 0.25, 0.25, 0.25], ["Rh", "16e", 0.626, 0.626, 0.626], ["S", "16e", 0.3846, 0.3846, 0.3846], ["S", "16e", 0.866, 0.866, 0.866]], "relaxed_in": "r²SCAN", "starting_structure": "a calculated one from the Alexandria database"}, "ground_state": {"method": "r²SCAN", "program": "dft", "energy_above_hull_meV_per_atom": 40}, "notes_on_the_results": {"notes": ["By their coarse meshes of k-points, the list's energies can be several meV off.", "The magnetic order is undecided, since the lowest states are too close to rank with confidence. One of them has a net moment of 2.0 μB per formula unit, and the values are for another. Spins are opposed in 2/3 of the Rh1–Rh1 pairs at 6.95 Å and in none at 9.83 Å. The spins form alternating (100) layers, 4.9 Å apart. With its spins parallel, the net moment is 1.99 μB per formula unit, which counts the spin outside the spheres too.", "This is the lowest state found from eight collinear starts. The list's distances and energies, per magnetic atom, are from rougher runs with fewer k-points, on the structure relaxed from parallel spins. With the two compared states relaxed and with the full k-points, this state lies 3.4 meV per magnetic atom below parallel spins. The atoms that count as magnetic here are 1/5 of the Rh.", "The Rh ions lie on a symmetry axis and, by a rough count from the net moment, may have their d level partly filled. Uniform strains that split it led to no clearly lower state, but no run started from a Jahn–Teller distortion that alternates from ion to ion. So r²SCAN could have missed a gap that needs such a distortion, or an order of the orbitals or charges.", "The ground state leaves out spin–orbit coupling, which is strong on Rh, and can change or remove the moments, and with them the order and any gap."]}}